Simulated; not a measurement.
{"formula": "MgSiO3", "space_group": "Pnma", "property": "point defect", "of": {"defect": "Si on Mg's site"}, "method": {"name": "DD-RSH-CAM supercell at one k-point, with the atoms held where r²SCAN left them after a search in PBEsol, and corrected for its size", "program": "VASP 6.6.1, with our DFT code for the band gap and the permittivities, and pydefect 0.10.1 for the correction"}, "notes": ["Charges from +2 to −2 were calculated, in a supercell of 80 atoms whose images lie 9.5 Å apart. There, at one mean-value k-point, away from Γ, VASP relaxed 20 defect structures with PBEsol, and then, with r²SCAN, the best at each charge that the defect held. A relaxation stops, often at its first step in the second functional, once it is predicted to gain under 4 meV more in the first or 8 meV in the second, and that gain is counted. One that runs out of steps may have up to 50 meV left. The size correction (after Kumagai and Oba) uses a static permittivity of 13 to 24 by axis.", "Only the nearest neighbours are listed, so longer bonds may be left out.", "In our tests on nine oxides of Zn, Cd or main-group metals, DD-RSH-CAM's gap was always wider than the measured one, by 0.7 eV on average. So this gap may be too wide, and levels may lie nearer one edge or both than is given.", "The remaining notes are on the crystal's structure and ground state.", "The measured crystal that matches it was made under high pressure, and may be only metastable at normal pressure.", "A real form can lie above another if it is made at high pressure or temperature. DFT can also misrank two forms, as r²SCAN puts rutile above anatase, and hcp Co above bcc.", "The gap in r²SCAN is typically 20 to 30% too narrow, by our tests."], "values": {"host_band_gap_eV": 9.87, "stable_charges": [2, 1, 0, -2], "further_charges_may_be_stable": true, "transition_levels": [{"charges": "+2/+1", "above_valence_band_eV": 5.99, "below_conduction_band_eV": 3.89}, {"charges": "+1/0", "above_valence_band_eV": 6.64, "below_conduction_band_eV": 3.23}, {"charges": "0/-2", "above_valence_band_eV": 8.19, "below_conduction_band_eV": 1.69}]}, "structure": {"cell": {"a": 4.933, "b": 6.899, "c": 4.774}, "sites": [["Mg", "4c", 0.0576, 0.25, 0.4849], ["Si", "4a", 0, 0, 0], ["O", "4c", 0.466, 0.25, 0.6034], ["O", "8d", 0.2015, 0.5534, 0.6965]], "relaxed_in": "r²SCAN", "starting_structure": "a measured one from the Crystallography Open Database"}, "ground_state": {"method": "r²SCAN", "program": "our DFT code", "energy_above_hull_meV_per_atom": 201, "magnetic_order": "none"}, "notes_on_the_results": {"notes": ["VASP then ran DD-RSH-CAM on five of the defect's structures and on the perfect cell, with the atoms held. Those are the states that were stable in r²SCAN or might become so, and the hybrid hasn't tested any other charge. The valence-band top is the perfect cell's highest level, moved by r²SCAN's step from its k-point to the true top, and the gap of 9.9 eV is DD-RSH-CAM's by our DFT code. DD-RSH-CAM's share of exact exchange falls from 100% at short range to 31% at long range, which is the inverse of the crystal's electronic permittivity, and is half way between at 0.3 Å.", "As the Fermi level rises through the gap, the defect's charge goes from +2 to +1, then 0, then −2. (+2/+1) lies 5.99 eV above the valence-band top and 3.89 eV below the conduction-band bottom. (+1/0) lies 6.64 eV above the valence-band top and 3.23 eV below the conduction-band bottom. (0/−2) lies 8.19 eV above the valence-band top and 1.69 eV below the conduction-band bottom. It takes more than one electron at once, but there the charge −1 lies 0.09 eV higher, so near that a negative U isn't shown.", "Counting from the valence-band top, the study from r²SCAN's energies, in HSE06's gap of 7.9 eV, has (+2/+1) at 4.88 eV; (+1/0) at 5.45 eV; (0/−2) at 7.10 eV. That puts (+2/+1) 3.05 eV, (+1/0) 2.48 eV and (0/−2) 0.83 eV below HSE06's conduction-band bottom.", "At a charge of +2, it has 6 O at 1.77 to 1.97 Å, where Mg had 8 O at 2.02 to 2.43 Å (of which 2 O are now 2.71 to 2.82 Å away), and lies 0.4 Å off the site. At a charge of +1, with one unpaired electron and 55% of the atoms' spin on one Si, it has 5 O at 1.78 to 2.04 Å, where Mg had 8 O at 2.02 to 2.43 Å (of which 3 O are now 2.62 to 2.81 Å away), and lies 0.5 Å off the site. At a charge of 0, it has 5 O at 1.91 to 2.58 Å, where Mg had 8 O at 2.02 to 2.43 Å (of which 3 O are now 2.56 to 2.60 Å away), and lies 0.3 Å off the site. At a charge of −2, it has 3 O at 1.70 to 2.57 Å, where Mg had 8 O at 2.02 to 2.43 Å (of which 5 O are now 2.60 to 3.03 Å away), and lies 0.7 Å off the site.", "The remaining notes are on the crystal's structure and ground state.", "The crystal lies 201 meV per atom above another structure of this formula, a measured one (COD 1548551) in space group P2_1/c."], "on_the_method": {"known_error": "This sort of defect wasn't checked systematically, but donors' levels deeper than 0.1 eV were 0.4 eV from measured ones on average, and anion vacancies' 0.2 eV."}}, "run_times": {"this_property": ["Our DFT code, r²SCAN DFPT permittivity and Born charges with their ground state (20 atoms, 72 k-points, further k-points of its own for the field's response): 10 s on 16 vCPUs (AMD EPYC).", "Our DFT code, RPA@r²SCAN dielectric matrix at one q-point with its ground state (20 atoms, 4 k-points, 678 empty bands, 150 eV screening cutoff): 20 s on 16 vCPUs (Intel Xeon).", "Our DFT code, DD-RSH-CAM single point (20 atoms, 32 k-points): 41 s on 16 vCPUs (Intel Xeon).", "Our DFT code, DD-RSH-CAM's screened stand-in single point with band energies (20 atoms, 32 k-points, bands at 1 k-point): 49 s on 16 vCPUs (Intel Xeon).", "Our DFT code, r²SCAN single point (20 atoms, 72 k-points): 11 s on 4 vCPUs (Intel Xeon).", "Our DFT code, HSE06 single point with band energies (20 atoms, 32 k-points, bands at 1 k-point): 34 s on 16 vCPUs (Intel Xeon).", "Our DFT code, r²SCAN single point with band energies (20 atoms, 108 k-points, bands at 4 k-points): 12 s on 4 vCPUs (Intel Xeon).", "Our DFT code, r²SCAN DFPT Γ-point phonons, permittivity and Born charges with their ground state (20 atoms, 72 k-points, further k-points of its own for the field's response): 28 s on 16 vCPUs (AMD EPYC).", "pydefect, finite-size charge corrections, 23 runs: 2 to 3 s each on 4 vCPUs, summing to 48 s.", "Its runs, timed or not, include those on the perfect crystal, and the semilocal search for the defect's structures."]}}